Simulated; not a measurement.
{"formula": "Na2PtO2", "space_group": "Immm", "property": "lattice thermal conductivity", "of": {"temperature_K": 300}, "method": {"name": "the phonons' Boltzmann equation with three-phonon, four-phonon and isotope scattering, and wave-like tunnelling between branches, on forces from r²SCAN", "program": "The DFT code, phono3py 4.13 and FourPhonon 1.3, with our own scripts for the force constants", "known_error": "In our test of r²SCAN near 300 K on 44 crystals that are bonded in three dimensions, it lay typically 13% above single crystals' measured values and 50% above polycrystals', and one in ten was off by a factor of 2."}, "notes": ["The conductivity is a mean over directions, for the perfect lattice as it is at 0 K, whether or not that survives to this temperature.", "The force constants were fitted to the forces in 138 randomly displaced supercells, with Born charges found by perturbation theory with r²SCAN.", "The strongest bonds set the cubic forces' share, which says little of a loosely held atom.", "The carriers' medians are weighted by the heat that each mode carries, and that of the free path needn't be the product of the other two. These medians follow whichever modes still carry the heat, so more scattering can raise them.", "The carriers' speed along a direction is only its part that way, and the figures that name no direction are of the mean.", "Branches are counted from the lowest at each wavevector.", "The phonons' mesh has 2,210 wavevectors, and a listed mode's share of the heat is that of all its equivalent wavevectors together. The modes nearest Γ also stand for the longer waves that the mesh misses, so their shares, and those of the lowest frequencies, depend on the mesh.", "Tunnelling between branches is in the conductivity, and is left out of the shares of the heat and of the medians.", "The grains' walls are taken to scatter every phonon. The values by axis within one grain include tunnelling.", "The crystal is taken as perfectly ordered, and any mixing of its elements on one kind of site, as in a solid solution, would usually lower the conductivity, and greatly if their masses differ widely.", "Wavevectors q are in the reciprocal axes of the conventional cell.", "The values leave out spin–orbit coupling.", "The remaining notes are on the crystal's structure and ground state.", "In our tests on compounds of Rh, Ir, Pd, Pt or Au with oxygen or a halogen, the gap in r²SCAN was typically 30 to 50% narrower than HSE06's, which may itself be too wide."], "structure": {"cell": {"a": 3.138, "b": 4.571, "c": 9.428}, "sites": [["Na", "4i", 0, 0, 0.3237], ["Pt", "2a", 0, 0, 0], ["O", "4j", 0.5, 0, 0.1401]], "relaxed_in": "r²SCAN", "starting_structure": "a measured one from the Crystallography Open Database"}, "values": {"conductivity_W_per_m_K": 21, "conductivity_by_axis_W_per_m_K": {"a": 48, "b": 9.7, "c": 6.7}, "isotopically_pure_conductivity_W_per_m_K": 21, "conductivity_in_100_nm_grains_W_per_m_K": 14, "conductivity_by_axis_within_one_100_nm_grain_W_per_m_K": {"a": 30, "b": 7.5, "c": 4.2}, "frequency_below_which_heat_is_carried_in_100_nm_grains_cm-1": {"50%": 112, "90%": 221}, "percent_of_heat_by_the_lowest_three_branches_in_100_nm_grains": 76, "lattice_thermal_diffusivity_mm2_per_s": 8.4, "isochoric_heat_capacity_MJ_per_m3_K": 2.54, "heat_carriers": {"median_free_path_nm": 49, "median_speed_km_per_s": 3.2, "median_lifetime_ps": 15, "percent_of_heat_capacity_that_carries_half_the_heat": 3.3}, "heat_carriers_along_the_best_direction": {"median_speed_km_per_s": 3.6, "median_lifetime_ps": 16, "percent_of_heat_capacity_that_carries_half_the_heat": 2.1}, "heat_carriers_along_the_worst_direction": {"median_speed_km_per_s": 1.7, "median_lifetime_ps": 20, "percent_of_heat_capacity_that_carries_half_the_heat": 0.81}, "frequency_below_which_heat_is_carried_cm-1": {"50%": 91, "90%": 189}, "percent_of_heat_by_frequency_cm-1": {"0 to 50": 20, "50 to 75": 14, "75 to 100": 18, "100 to 125": 22, "125 to 150": 11, "150 to 175": 3, "175 to 200": 3, "200 to 225": 3, "225 to 250": 2, "over 250": 4}, "percent_of_heat_by_branch": {"1": 18, "2": 28, "3": 38, "4": 4, "5": 2, "6": 2, "7 to 15": 9}, "modes_that_carry_the_most_heat": [{"branch": 3, "at": "q = (1/17, 1/13, 0)", "equivalent_wavevectors": 4, "frequency_cm-1": 39, "speed_km_per_s": 5.6, "lifetime_ps": 84, "percent_of_heat": 2.3}, {"branch": 3, "at": "q = (1/17, 0, 0)", "equivalent_wavevectors": 2, "frequency_cm-1": 37, "speed_km_per_s": 6.0, "lifetime_ps": 82, "percent_of_heat": 1.5}, {"branch": 3, "at": "q = (1/17, 1/13, 1/5)", "equivalent_wavevectors": 8, "frequency_cm-1": 47, "speed_km_per_s": 4.8, "lifetime_ps": 30, "percent_of_heat": 1.1}, {"branch": 3, "at": "q = (2/17, 1/13, 1/5)", "equivalent_wavevectors": 8, "frequency_cm-1": 79, "speed_km_per_s": 5.5, "lifetime_ps": 21, "percent_of_heat": 0.8}, {"branch": 3, "at": "q = (1/17, 0, 1/5)", "equivalent_wavevectors": 4, "frequency_cm-1": 46, "speed_km_per_s": 5.0, "lifetime_ps": 31, "percent_of_heat": 0.7}, {"branch": 3, "at": "q = (3/17, 1/13, 1/5)", "equivalent_wavevectors": 8, "frequency_cm-1": 113, "speed_km_per_s": 5.5, "lifetime_ps": 20, "percent_of_heat": 0.7}, {"branch": 3, "at": "q = (2/17, 2/13, 1/5)", "equivalent_wavevectors": 8, "frequency_cm-1": 80, "speed_km_per_s": 5.2, "lifetime_ps": 20, "percent_of_heat": 0.7}, {"branch": 3, "at": "q = (2/17, 1/13, 0)", "equivalent_wavevectors": 4, "frequency_cm-1": 75, "speed_km_per_s": 5.9, "lifetime_ps": 28, "percent_of_heat": 0.7}], "heat_capacity_weighted_anharmonic_linewidth_percent_of_frequency": 1.4, "cubic_forces_at_classical_thermal_displacements_percent_of_harmonic": 20, "four_phonon_percent_of_heat_carrying_phonons_scattering": 13, "tunnelling_percent_of_conductivity": 1}, "ground_state": {"method": "r²SCAN", "program": "dft", "energy_above_hull_meV_per_atom": 0, "magnetic_order": "none"}, "notes_on_the_results": {"notes": ["The conductivity would be 21% higher without four-phonon scattering, and 7% lower in the relaxation-time approximation.", "Our own correction for the longest sound waves, which phono3py's mesh samples poorly, gives 4% of the conductivity.", "By the fitted force constants, the lowest optical mode at Γ is 139 cm⁻¹, moving the atoms mostly along a, with 83% of its kinetic energy on Na and 17% on Pt; and the lowest mode of the waves that double the cell, at q = (0, 1/2, 1/2), is 46 cm⁻¹, moving the atoms mostly along a, with 79% of its kinetic energy on Pt and 12% on O. A mode can be low because its atoms are heavy, so these shares needn't show which atom is held most loosely.", "A separate calculation of its harmonic spectrum, by frozen waves, found no imaginary mode at its own wavevectors."]}, "run_times": {"this_property": ["Drawing of randomly displaced supercells: 1 s on 4 vCPUs (AMD EPYC).", "r²SCAN single point, 142 runs: from 6 s (20 atoms, 12 k-points) to 20 s (30 atoms, 12 k-points) on 4 vCPUs (AMD EPYC), summing to 28 min.", "r²SCAN DFPT permittivity and Born charges with their ground state (5 atoms, 192 k-points, further k-points of its own for the field's response): 11 s on 4 vCPUs (AMD EPYC).", "phono3py and FourPhonon, phonon Boltzmann transport with three-phonon scattering and randomly sampled four-phonon processes, after a fit of force constants to given forces (5 atoms, 2,210 three-phonon q-points): 4.2 min on 16 vCPUs (Intel Xeon).", "Together these used 3.0 vCPU-hours."]}}